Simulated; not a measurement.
{"formula": "MgNiPdO4", "space_group": "Imma", "property": "effective masses", "method": {"name": "r²SCAN+U without spin–orbit coupling or phonons, as the bare bands' conductivity masses, averaged over each edge's carriers at 300 K", "program": "The DFT code and BoltzTraP2 26.3.1", "known_error": "We have no test on magnets, whose masses depend strongly on the functional and the U."}, "notes": ["A carrier's mass is the harmonic mean over directions.", "The distance to the next band is the least at one k-point, among the states within 0.1 eV of the edge.", "The moments are held in their order, which a real crystal may have lost at 300 K. Another order, even of nearly the same energy, can halve or double a heavy mass.", "Values are capped at 50 mₑ. A heavier mass is only rough, and the interpolation's noise can make it far too light.", "These masses can depend strongly on the U, and with the same U two codes differed by a quarter in one of our tests. Real carriers in such a crystal may hop as small polarons, which are left out.", "The remaining notes are on the crystal's structure and ground state.", "In our tests on oxides of divalent Mn or Ni, the gap in r²SCAN with a U was mostly too narrow, by up to 1.8 eV.", "r²SCAN+U can choose the wrong magnetic order, or give one to a crystal that really has none."], "caution": "Some of these results are doubtful; see the notes after them.", "values": {"electron_mass_mₑ": 0.97, "electron_masses_by_direction_mₑ": {"along b": 0.77, "along a": 0.9, "along c": 1.5}, "electron_density_of_states_mass_mₑ": 2.4, "effective_density_of_conduction_states_at_300_K_per_cm3": 9.2e+19, "distance_to_the_next_conduction_band_of_its_spin_eV": 0.0, "hole_mass_mₑ": 2.1, "hole_masses_by_direction_mₑ": {"along a": 0.72, "along b": 35, "along c": "over 50"}, "hole_density_of_states_mass_mₑ": 6.5, "effective_density_of_valence_states_at_300_K_per_cm3": 4.1e+20, "distance_to_the_next_valence_band_of_its_spin_eV": 0.31}, "structure": {"cell": {"a": 5.896, "b": 6.024, "c": 8.585}, "sites": [["Mg", "4e", 0, 0.25, 0.6405], ["Ni", "4c", 0.25, 0.25, 0.25], ["Pd", "4a", 0, 0, 0], ["O", "8h", 0, 0.0179, 0.2331], ["O", "8i", 0.2276, 0.25, 0.0038]], "relaxed_in": "r²SCAN+U (U = 2.4 eV on Ni)", "starting_structure": "a calculated one from the Alexandria database"}, "ground_state": {"method": "r²SCAN+U", "program": "dft", "energy_above_hull_meV_per_atom": 10, "magnetic_order": "antiferromagnetic"}, "notes_on_the_results": {"notes": ["Two bands of one spin meet at the conduction bottom, to within 5 meV.", "Holes: 0.72 mₑ along a, 35.2 along b and 280 along c, with a harmonic mean of 2.12. Their density-of-states mass, with all bands and valleys, is 6.47 mₑ. At the edge's own wavevector, the next band of its spin lies 0.37 eV lower. Among the states within 0.1 eV of the edge, that vertical distance falls to about 0.31 eV.", "HSE06 puts a band edge in another valley, so the masses may differ from these.", "The gap of these bands, 0.28 eV, is well under HSE06's, 1.43, but HSE06 can overstate the gaps of such compounds, so either may be the nearer.", "The real crystal may be a metal, without these band edges.", "The magnetic cell is twice as large as the crystal's primitive cell. That folds the bands, so the next band can be the same one, brought from another wavevector."]}, "run_times": {"this_property": ["r²SCAN+U single point with band energies, 7 runs (28 atoms, 144 k-points, spin-polarised): from 20 s (bands at 1 k-point) to 93 s (bands at 265 k-points) on 16 vCPUs (AMD EPYC), summing to 7.6 min.", "BoltzTraP2, band interpolation and Boltzmann transport (28 atoms, 12 bands, 661 irreducible k-points): 20 s on 4 vCPUs (AMD EPYC).", "Together these used 2.0 vCPU-hours."]}}